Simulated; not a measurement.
{"title": "On bare NiO(100), one Ni atom takes 2 hfac", "sort": "removal by an acid", "process": "A model of a step in thermal atomic layer etching. Materials and reagents are varied systematically, so this pair needn't be a known or workable etch.", "surface": "bare NiO(100). The reacting atom is one of the top Ni atoms, chosen for its low coordination. It starts with 5 O as neighbours.", "notation": "Each energy is that of its equation's right side less the left, so it's negative where energy is released. What isn't in square brackets is a gas. hfac is hexafluoroacetylacetonate.", "series": [{"series": "On oxides, a metal atom takes 2 hfac", "what_changes": "the surface", "here": "bare NiO(100)"}, {"series": "On the (100) face of a rock-salt oxide, a metal atom takes 2 hfac", "what_changes": "the compound", "here": "NiO"}, {"series": "On bare NiO(100), one Ni atom takes 2 of an anionic ligand", "what_changes": "the ligand", "here": "hfac"}, {"series": "On bare NiO(100), one Ni atom takes one hfac after another", "what_changes": "their number", "here": 2}, {"series": "On oxides, a metal atom takes as many hfac as its valence", "what_changes": "the surface", "here": "bare NiO(100)"}], "method": {"slab": "The slab was cut from the crystal, at r²SCAN+rVV10's lattice, as a stoichiometric and nonpolar one whose ending the learned potential PET-MAD chose. Both its sides were relaxed in r²SCAN+rVV10 before its lowest atoms were held. Its ions start in high spin, in an antiferromagnetic order. The searches for lower electronic states keep that order, and no Hubbard U is used. For this record DFT relaxed all but the 64 held atoms of the slab's 160 (Ni₈₀O₈₀), in a periodic cell of 11.75 by 12.08 Å at 76° (1.38 nm²) that is 27.5 Å high.", "dft": "Plane-wave PAW DFT in our DFT code, with a cutoff of 570 eV (around which the plane waves fade out), the Γ point alone, Gaussian smearing of 0.02 eV and a dipole correction. Each gas is one molecule in a box, at the same cutoff. Structures were converged on r²SCAN+rVV10's own forces, to 0.03 eV/Å unless a doubt says otherwise, by our optimiser, in which a learned potential only chooses the next point. Each energy is then a single point with a search for lower electronic states, magnetic ones included. The values in HSE06-D3(BJ), rev-vdW-DF2, RPBE and ωB97M-V are such single points on r²SCAN+rVV10's structures, and not those methods' own minima or saddles. RPBE has no dispersion term, so can put a state that dispersion binds, as it does a large adsorbed molecule, far too high.", "search": "Each changed surface was searched with the potential PET-MAD-S 1.6, learned from r²SCAN without spin, with D3(BJ) added, in 480 to 528 relaxations from random starts, short hot dynamics, ligands placed anew, hops of anions and hops of protons. That potential was shown Mg in place of Ni, and Zn for the reacting atom. The lowest forms were then annealed and ranked again by a second learned potential, for further starts. Only forms in which every ligand is whole and bonded to the reacting atom, and no other metal atom has moved by over 1.6 Å, were counted. Those counts include a deeper search, from new starts and with more moves of anions, for the surface with 1 hfac on its Ni atom and 1 H on its O atoms, the surface with 2 hfac on its Ni atom and 2 H on its O atoms and the surface without its Ni atom and with 2 H in its place. The vacancy was also searched without the limit on moves, which gained 0.1 eV at most. Molecules' shapes and spins were searched with the learned potential OrbMol-v2. DFT relaxed the lowest one or few of each, and its own lowest is given. A lower form may exist.", "crystal": "The bulk crystal is NiO in the space group Fm-3m, relaxed in r²SCAN+rVV10, with a 8×8×8 mesh of k-points. It starts as an antiferromagnet, and its largest moment in μB ends at 1.7 in HSE06-D3(BJ), 1.4 in RPBE, 1.3 in rev-vdW-DF2, 1.6 in r²SCAN+rVV10 and 1.7 in ωB97M-V."}, "known_errors": ["This sort missed our check against whether acetylacetone etches oxide powders continuously, a little or not at all, which tests only an order. Over 9 cases, the energy of an atom's whole removal from one flat face in r²SCAN+rVV10 put 7 of 20 like pairs (35%) in the measured order, where the mark was 75% and chance gives 50%. So these energies alone don't tell which oxides an acid etches. No other acid was tested. Split afterwards, 4 of 6 pairs of one valence were right, but only 3 of the other 14. The likely reason is that these energies lack the entropy of the gas that is used up, and so favour a metal that takes more ligands.", "A search with twice the effort and another seed led DFT to a form of one of the changed surfaces over 0.1 eV lower in 11 of 46 repeated cases (by up to 1.33 eV). Those repeats were made without any deeper search. On halides, slabs with 1.5 to 2.1 times the atoms changed 12 cases' energies by 0.076 eV on average (2.1% of their mean size), and by at most 0.22. VASP, on the same structures and where it found the same total moments, changed 26 cases' energies by 0.035 eV on average (1.3% of their mean size), and by at most 0.18. A finer k-mesh changed 24 cases' energies by 0.007 eV on average (0.2% of their mean size), and by at most 0.08.", "With two or more ligands on the atom, one search alone can miss a far lower form. ", "Molecules and crystals passed our check of the changes between like cases, against measured or tabulated enthalpies, which include the vibrations that these energies lack. r²SCAN+rVV10's mean errors, with their shares of the enthalpies' mean size, were 0.17 eV (5%) for 19 sublimations of halides, 0.10 eV (9%) for 13 gaseous dimers and adducts, 0.31 eV (33%) for 9 gas reactions that each exchange two to four F for Cl (half of it from InF₃ alone) and 0.33 eV (35%) for 4 reactions that form gaseous acetylacetonates. In the first two groups its values mostly lie above the enthalpies. On r²SCAN+rVV10's structures the four shares were 4, 8, 50 and 52% in HSE06-D3(BJ); 11, 10, 39 and 46% in rev-vdW-DF2; 43, 42, 41 and 53% in RPBE; 4, 5, 35 and 24% in ωB97M-V.", "Energies are electronic ones, extrapolated to no smearing, with no zero-point, thermal or entropy terms and no spin–orbit coupling. They hold for this slab and coverage, and the slab's size wasn't varied for this case.", "These are differences between minima. No barrier was calculated, nor any decomposition of the ligands, and each gas is the one written molecule, though some would condense or form larger ones."], "doubts": ["Some of these results are doubtful; see the notes after them."], "values": [{"quantity": "energy to take up the last ligand from its acid", "definition": "[the surface with 1 hfac on its Ni atom and 1 H on its O atoms] + Hhfac → [the surface with 2 hfac on its Ni atom and 2 H on its O atoms]", "eV": {"r²SCAN+rVV10": -1.53, "HSE06-D3(BJ)": -1.09, "rev-vdW-DF2": -1.43, "RPBE": -0.11}, "agreement": "The 3 methods with dispersion agree on the sign, and span 0.44 eV, or 29% of r²SCAN+rVV10's value. RPBE, without dispersion, has the same sign as r²SCAN+rVV10."}, {"quantity": "energy for the atom to leave with its ligands", "definition": "[the surface with 2 hfac on its Ni atom and 2 H on its O atoms] → [the surface without its Ni atom and with 2 H in its place] + Ni(hfac)₂", "eV": {"r²SCAN+rVV10": 3.37, "HSE06-D3(BJ)": 2.99, "rev-vdW-DF2": 1.85, "RPBE": -1.09}, "agreement": "The 3 methods with dispersion agree on the sign, and span 1.52 eV, or 45% of r²SCAN+rVV10's value. RPBE, without dispersion, has the opposite sign to r²SCAN+rVV10."}, {"quantity": "energy of the whole removal from this site", "definition": "[the starting surface] + 2 Hhfac → [the surface without its Ni atom and with 2 H in its place] + Ni(hfac)₂", "eV": {"r²SCAN+rVV10": -0.24, "HSE06-D3(BJ)": 0.24, "rev-vdW-DF2": -0.89, "RPBE": -0.55, "ωB97M-V": 0.21}, "agreement": "The 4 methods with dispersion disagree on the sign, and span 1.13 eV, at least twice the size of r²SCAN+rVV10's value. RPBE, without dispersion, has the same sign as r²SCAN+rVV10."}, {"quantity": "energy of the whole removal from the bulk crystal", "definition": "[one Ni atom's share of the bulk crystal] + 2 Hhfac → Ni(hfac)₂ + H₂O", "eV": {"r²SCAN+rVV10": 0.18, "HSE06-D3(BJ)": 0.45, "rev-vdW-DF2": -0.57, "RPBE": -0.85, "ωB97M-V": 0.45}, "agreement": "The 4 methods with dispersion disagree on the sign, and span 1.02 eV, at least twice the size of r²SCAN+rVV10's value. RPBE, without dispersion, has the opposite sign to r²SCAN+rVV10."}], "notes": ["With 2 hfac, the Ni atom has moved 2.9 Å from its site, and is already partly removed.", "For Ni(hfac)₂, a form whose total moment is 2 μB larger lies only 0.20 eV higher in r²SCAN+rVV10. The other methods didn't calculate it.", "HSE06-D3(BJ)'s values are less sure, since the program warned of the starting surface, the surface with 1 hfac on its Ni atom and 1 H on its O atoms, the surface with 2 hfac on its Ni atom and 2 H on its O atoms and the surface without its Ni atom and with 2 H in its place (dispersion reference change).", "D3's coefficients for Ni switch near these structures, by a step of about 0.08 eV for each such atom, so HSE06-D3(BJ)'s values, and any that build on them, are less sure."], "states": {"about": "All of these are r²SCAN+rVV10's, unless a key names another method. An atom's number is its place in the cell, and a bonded neighbour is any atom within about 1.3 times the sum of the covalent radii. Atoms' moments are Hirshfeld's. A slab's gap and edges are those of the whole thin slab at its k-points, surface states and underside included, so they aren't the material's own. Where a molecule has no bound empty level, its LUMO is a state of its box. The dipole is the whole cell's, and is positive where its positive end is on top. Numbers differ from state to state. Positions are those of the reacting atom, its ligands and their bonded neighbours, or of the atoms around a vacancy, with the vacuum along +z.", "each": [{"state": "the starting surface", "formula": "Ni₈₀O₈₀", "bonded_neighbours_Å": {"Ni76": "O123 2.05, O131 2.07, O142 2.07, O139 2.08, O138 2.08"}, "bonds_that_tie_it_to_the_surface_Å": {"Ni76": [2.05, 2.07, 2.07, 2.08, 2.08]}, "bader_charges_e": {"Ni76": 1.24}, "moments_muB": {"cell": 0.0, "Ni76": -1.6, "sizes on the other Ni": "1.55 to 1.60"}, "gap_eV": {"r²SCAN+rVV10": 1.92, "HSE06-D3(BJ)": 3.71}, "band_edges_from_the_vacuum_eV": {"r²SCAN+rVV10": {"highest_filled": -4.81, "lowest_empty": -2.89}, "HSE06-D3(BJ)": {"highest_filled": -5.58, "lowest_empty": -1.87}}, "dipole_e_Å": 0.0, "positions_Å": "Ni76 4.41 7.27 14.25; O123 4.41 7.30 12.20; O131 2.94 5.81 14.26; O138 2.94 8.74 14.26; O139 5.88 8.74 14.26; O142 5.88 5.81 14.26"}, {"state": "the surface with 1 hfac on its Ni atom and 1 H on its O atoms", "formula": "Ni₈₀C₅H₂O₈₂F₆", "other_starts_relaxed_by_dft_lie_higher_by_eV": [0.13, 0.13, 0.19], "bonded_neighbours_Å": {"Ni76": "O142 2.03, O139 2.10, O123 2.10, O131 2.10, O138 2.15", "H161": "O138 0.98"}, "bonds_that_tie_it_to_the_surface_Å": {"Ni76": [2.03, 2.1, 2.1, 2.1, 2.15]}, "ligands'_bonds_to_metal_atoms_Å": ["hfac: O162–Ni76 2.23, O174–Ni79 2.22"], "rise_from_its_starting_place_Å": 0.08, "bader_charges_e": {"Ni76": 1.29, "O162": -1.2, "O174": -1.21, "sum over the ligands": -0.86}, "moments_muB": {"cell": 0.0, "Ni76": -1.6, "sizes on the other Ni": "1.55 to 1.61"}, "gap_eV": {"r²SCAN+rVV10": 1.59, "HSE06-D3(BJ)": 2.91}, "dipole_e_Å": -0.29}, {"state": "the surface with 2 hfac on its Ni atom and 2 H on its O atoms", "formula": "Ni₈₀C₁₀H₄O₈₄F₁₂", "other_starts_relaxed_by_dft_lie_higher_by_eV": [0.04, 0.05, 0.05, 0.09, 0.11, 0.27], "bonded_neighbours_Å": {"Ni76": "O142 1.96, O175 1.97, O163 1.97, O177 1.99, O189 2.01", "H161": "O139 0.97", "H162": "O131 0.97"}, "bonds_that_tie_it_to_the_surface_Å": {"Ni76": [1.96]}, "ligands'_bonds_to_metal_atoms_Å": ["hfac: O163–Ni76 1.97, O175–Ni76 1.97", "hfac: O177–Ni76 1.99, O189–Ni76 2.01"], "rise_from_its_starting_place_Å": 2.04, "bader_charges_e": {"Ni76": 1.3, "O163": -1.2, "O175": -1.2, "O177": -1.21, "O189": -1.2, "sum over the ligands": -1.65}, "moments_muB": {"cell": 0.0, "Ni76": -1.6, "sizes on the other Ni": "1.54 to 1.61"}, "gap_eV": {"r²SCAN+rVV10": 0.63, "HSE06-D3(BJ)": 1.7}, "band_edges_from_the_vacuum_eV": {"r²SCAN+rVV10": {"highest_filled": -4.57, "lowest_empty": -3.94}, "HSE06-D3(BJ)": {"highest_filled": -5.3, "lowest_empty": -3.6}}, "dipole_e_Å": 0.14, "positions_Å": "Ni76 5.80 5.79 16.29; O131 2.85 5.72 14.35; O139 5.83 8.71 14.23; O142 5.98 5.71 14.34; H161 5.14 8.04 14.42; H162 3.24 6.17 15.11; O163 4.18 6.90 16.52; C164 4.15 8.07 16.98; C165 2.75 8.58 17.38; F166 2.57 9.87 17.06; F167 1.77 7.86 16.83; F168 2.62 8.48 18.72; C169 5.25 8.87 17.30; C170 6.56 8.45 17.09; C171 7.67 9.43 17.49; F172 8.86 8.85 17.52; F173 7.43 9.99 18.68; F174 7.73 10.46 16.59; O175 6.97 7.36 16.58; H176 5.08 9.84 17.75; O177 4.56 4.25 16.50; C178 4.87 3.18 17.11; C179 3.68 2.30 17.51; F180 3.80 1.87 18.78; F181 2.52 2.93 17.39; F182 3.64 1.19 16.73; C183 6.14 2.72 17.45; C184 7.29 3.43 17.11; C185 8.63 2.78 17.50; F186 9.67 3.50 17.08; F187 8.74 1.54 16.99; F188 8.71 2.67 18.84; O189 7.37 4.55 16.54; H190 6.23 1.79 17.98"}, {"state": "Hhfac", "formula": "C₅H₂O₂F₆", "bonded_neighbours_Å": {"H1": "O14 1.01"}, "bader_charges_e": {"H1": 0.65, "O14": -1.16}}, {"state": "the surface without its Ni atom and with 2 H in its place", "formula": "Ni₇₉H₂O₈₀", "other_starts_relaxed_by_dft_lie_higher_by_eV": [0.19], "bonded_neighbours_Å": {"H160": "O138 0.97", "H161": "O130 0.97", "O130": "H161 0.97, Ni52 2.09, Ni53 2.14, Ni66 2.16, Ni54 2.16", "O138": "H160 0.97, Ni73 2.09, Ni72 2.13, Ni71 2.15, Ni77 2.18", "O122": "Ni45 1.98, Ni52 2.02, Ni73 2.02, Ni70 2.05, Ni76 2.05", "O141": "Ni59 1.97, Ni77 2.04, Ni70 2.04, Ni54 2.04", "O137": "Ni78 1.96, Ni71 2.04, Ni76 2.04, Ni66 2.04"}, "moments_muB": {"cell": 2.0, "sizes on the other Ni": "1.54 to 1.61"}, "gap_eV": {"r²SCAN+rVV10": 1.74, "HSE06-D3(BJ)": 3.6}, "dipole_e_Å": 0.1, "positions_Å": "O122 4.41 7.29 12.10; O130 2.94 5.82 14.30; O137 2.82 8.86 14.29; O138 5.87 8.75 14.29; O141 5.99 5.70 14.28; H160 5.27 8.11 14.70; H161 3.56 6.43 14.72"}, {"state": "Ni(hfac)₂", "formula": "NiC₁₀H₂O₄F₁₂", "other_starts_relaxed_by_dft_lie_higher_by_eV": [0.2], "bonded_neighbours_Å": {"Ni1": "O28 1.82, O16 1.82, O2 1.82, O14 1.82"}, "bader_charges_e": {"Ni1": 1.16, "O2": -1.12, "O14": -1.12, "O16": -1.12, "O28": -1.12}, "homo_lumo_gap_eV": {"r²SCAN+rVV10": 2.19, "HSE06-D3(BJ)": 3.93}, "positions_Å": "Ni1 9.00 10.50 11.01; O2 9.37 11.21 9.37; C3 10.00 10.62 8.44; C4 10.13 11.49 7.18; F5 10.80 10.86 6.21; F6 8.92 11.81 6.71; F7 10.78 12.62 7.47; C8 10.55 9.35 8.47; C9 10.41 8.58 9.62; C10 11.00 7.17 9.67; F11 11.61 6.84 8.53; F12 11.89 7.08 10.66; F13 10.03 6.27 9.90; O14 9.83 8.91 10.69; H15 11.07 8.96 7.62; O16 8.63 9.79 12.64; C17 8.00 10.37 13.57; C18 7.86 9.51 14.82; F19 7.20 8.38 14.54; F20 9.07 9.18 15.30; F21 7.19 10.14 15.80; C22 7.46 11.66 13.54; C23 7.59 12.42 12.39; C24 7.00 13.83 12.34; F25 6.39 14.16 13.48; F26 6.10 13.91 11.35; F27 7.96 14.73 12.10; O28 8.17 12.09 11.32; H29 6.93 12.04 14.40"}, {"state": "H₂O", "formula": "H₂O", "bonded_neighbours_Å": {"H1": "O2 0.96"}, "bader_charges_e": {"H1": 0.57, "O2": -1.14}}]}, "notes_on_the_results": {"doubts": ["In the surface with 2 hfac on its Ni atom and 2 H on its O atoms the ligands come within 2.7 Å of their periodic images, so its energy is that of a crowded layer.", "The relaxation of Ni(hfac)₂ ran out of steps, with a largest force of 0.06 eV/Å."]}, "run_times": ["r²SCAN+rVV10 relaxation in our DFT code, with the learned potential PET-MAD choosing the steps, 16 runs (160 to 190 atoms): 328 to 1,383 s each on 16 vCPUs (AMD EPYC, Intel Xeon).", "r²SCAN+rVV10 single point in our DFT code, with a search for lower electronic states, 16 runs (160 to 190 atoms): 174 to 368 s each on 16 vCPUs (AMD EPYC, Intel Xeon).", "search for low forms with the learned potential PET-MAD and D3(BJ), 8 runs (161 to 190 atoms): 1,776 to 5,195 s each on 16 vCPUs (AMD EPYC, Intel Xeon).", "search for low forms with the learned potential PET-MAD and D3(BJ) (160 atoms): 2,071 s on 32 vCPUs (AMD EPYC).", "rev-vdW-DF2 single point in our DFT code, with a search for lower electronic states, 5 runs (160 to 190 atoms): 80 to 225 s each on 16 vCPUs (AMD EPYC, Intel Xeon).", "RPBE single point in our DFT code, with a search for lower electronic states, 5 runs (160 to 190 atoms): 66 to 287 s each on 16 vCPUs (AMD EPYC, Intel Xeon).", "HSE06-D3(BJ) single point in our DFT code, with a search for lower electronic states, 3 runs (160 to 175 atoms): 31 to 34 s each on one H200.", "ωB97M-V single point in our DFT code, with a search for lower electronic states, 3 runs (160 to 175 atoms): 80 to 88 s each on one H200.", "anneals by molecular dynamics, and relaxations with a learned potential, and not DFT, 4 runs (161 to 190 atoms): 121 to 156 s each on one shared H100.", "HSE06-D3(BJ) single point in our DFT code, with a search for lower electronic states (190 atoms): 1,202 s on 32 vCPUs (Intel Xeon).", "search for a molecule's low forms with the learned potential OrbMol-v2, 3 runs (3 to 29 atoms): 8 to 1,118 s each on 8 vCPUs (AMD EPYC).", "r²SCAN+rVV10 relaxation of a molecule in our DFT code, with the learned potential OrbMol-v2 choosing the steps, 5 runs (3 to 29 atoms): 14 to 1,663 s each on 16 vCPUs (AMD EPYC).", "r²SCAN+rVV10 single point of a molecule in our DFT code, with a search for lower electronic states, 3 runs (15 to 29 atoms): 29 to 101 s each on 16 vCPUs (AMD EPYC).", "rev-vdW-DF2 single point of a molecule in our DFT code, with a search for lower electronic states, 2 runs (15 to 29 atoms): 20 to 55 s each on 16 vCPUs (AMD EPYC).", "RPBE single point of a molecule in our DFT code, with a search for lower electronic states, 2 runs (15 to 29 atoms): 13 to 34 s each on 16 vCPUs (AMD EPYC).", "HSE06-D3(BJ) single point of a molecule in our DFT code, with a search for lower electronic states, 2 runs (15 to 29 atoms): 19 to 39 s each on one H200.", "ωB97M-V single point of a molecule in our DFT code, with a search for lower electronic states, 2 runs (15 to 29 atoms): 22 to 61 s each on one H200.", "HSE06-D3(BJ) single point in our DFT code, with a search for lower electronic states (161 atoms): 36 s on one H100.", "ωB97M-V single point in our DFT code, with a search for lower electronic states (161 atoms): 92 s on one H100.", "r²SCAN+rVV10 single point of a molecule in our DFT code, with a search for lower electronic states (3 atoms): 32 s on 8 vCPUs (AMD EPYC).", "rev-vdW-DF2 single point of a molecule in our DFT code, with a search for lower electronic states (3 atoms): 18 s on 8 vCPUs (AMD EPYC).", "RPBE single point of a molecule in our DFT code, with a search for lower electronic states (3 atoms): 11 s on 8 vCPUs (AMD EPYC).", "HSE06-D3(BJ) single point of a molecule in our DFT code, with a search for lower electronic states (3 atoms): 20 s on 8 vCPUs (AMD EPYC).", "ωB97M-V single point of a molecule in our DFT code, with a search for lower electronic states (3 atoms): 66 s on 8 vCPUs (AMD EPYC).", "r²SCAN+rVV10 single point of the bulk crystal in our DFT code, with a search for lower electronic states (4 atoms): 8 s on 16 vCPUs (AMD EPYC).", "rev-vdW-DF2 single point of the bulk crystal in our DFT code, with a search for lower electronic states (4 atoms): 5 s on 16 vCPUs (AMD EPYC).", "RPBE single point of the bulk crystal in our DFT code, with a search for lower electronic states (4 atoms): 6 s on 16 vCPUs (AMD EPYC).", "HSE06-D3(BJ) single point of the bulk crystal in our DFT code, with a search for lower electronic states (4 atoms): 15 s on one H100.", "ωB97M-V single point of the bulk crystal in our DFT code, with a search for lower electronic states (4 atoms): 19 s on one H100."]}